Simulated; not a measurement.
{"formula": "Cu5O2(AsO4)2", "space_group": "P-1", "property": "electronic permittivity and Born charges", "method": {"name": "HSE06 perturbation theory, with the ions held, on the structure from r²SCAN, in its magnetic order", "program": "dft", "known_error": "In our tests of HSE06 on 15 magnetic insulators, beside four in which it gave no value or didn't finish, the electronic permittivity was typically 6% from the measured one, and no crystal's mean error was much over 10%, except in two compounds of Eu, whose values were 20 and 51% too high."}, "notes": ["The indices and the reflectance, at normal incidence, hold well below the gap and above the vibrations, and the polarisability is by Clausius and Mossotti's relation. A single permittivity is a mean over directions, and the single index and the reflectance follow from the mean electronic permittivity. The principal indices are listed lowest first, and the birefringence is their spread.", "Tensors have x along a and y in the plane of a and b, and a Born tensor is that of the atom at its site's listed position, with a row for each direction of the field. An element's sites are numbered in the structure's order.", "The structure's stability wasn't tested in HSE06.", "The remaining notes are on the crystal's structure and ground state.", "r²SCAN can choose the wrong magnetic order, or give one to a crystal that really has none."], "caution": "Some of these results are doubtful; see the notes after them.", "values": {"electronic_permittivity": 3.93, "refractive_index": 1.98, "principal_refractive_indices": [1.881, 2.0, 2.061], "birefringence": 0.18, "reflectance_below_the_gap": 0.108, "electronic_polarisability_Å3_per_formula_unit": 23.1, "electronic_permittivity_tensor": [[3.94, -0.13, -0.33], [-0.13, 3.97, -0.06], [-0.33, -0.06, 3.87]], "born_charges_e": [{"site": "Cu1", "mean": 2.09, "tensor": [[1.84, -0.38, 0.01], [-0.61, 2.16, -0.56], [-0.21, -0.28, 2.28]]}, {"site": "Cu2", "mean": 2.1, "tensor": [[2.26, -0.33, -0.36], [-0.18, 2.14, -0.04], [-0.3, -0.13, 1.91]]}, {"site": "Cu3", "mean": 2.22, "tensor": [[2.35, 0.15, -0.26], [0.13, 2.28, 0.25], [-0.26, 0.2, 2.04]]}, {"site": "As", "mean": 3.84, "tensor": [[3.77, 0.08, -0.24], [0.08, 3.88, -0.18], [-0.19, -0.24, 3.85]]}, {"site": "O1", "mean": -1.8, "tensor": [[-1.55, -0.03, 0.15], [0.08, -1.66, 0.08], [0.13, -0.05, -2.2]]}, {"site": "O2", "mean": -1.82, "tensor": [[-1.84, -0.56, -0.01], [-0.62, -2.26, -0.4], [0, -0.43, -1.35]]}, {"site": "O3", "mean": -1.81, "tensor": [[-2.32, 0.63, -0.22], [0.62, -1.84, 0.03], [-0.2, 0.04, -1.26]]}, {"site": "O4", "mean": -1.79, "tensor": [[-1.79, 0.33, 0.66], [0.34, -1.53, -0.15], [0.7, -0.05, -2.04]]}, {"site": "O5", "mean": -1.98, "tensor": [[-1.79, -0.08, 0.29], [-0.16, -2.08, 0.69], [0.23, 0.81, -2.08]]}]}, "structure": {"cell": {"a": 5.133, "b": 6.236, "c": 6.3, "alpha": 100.51, "beta": 96.12, "gamma": 95.13}, "sites": [["Cu", "1a", 0, 0, 0], ["Cu", "2i", 0.1396, 0.6632, 0.2206], ["Cu", "2i", 0.2586, 0.1238, 0.5563], ["As", "2i", 0.4088, 0.6636, 0.7716], ["O", "2i", 0.0174, 0.9424, 0.2849], ["O", "2i", 0.1962, 0.436, 0.6655], ["O", "2i", 0.2838, 0.3902, 0.1508], ["O", "2i", 0.2924, 0.8079, 0.9912], ["O", "2i", 0.4215, 0.8164, 0.5723]], "relaxed_in": "r²SCAN", "starting_structure": "a calculated one from the Materials Project"}, "ground_state": {"method": "r²SCAN", "program": "dft", "energy_above_hull_meV_per_atom": 15, "magnetic_order": "antiferromagnetic"}, "notes_on_the_results": {"notes": ["Where the gap without exact exchange is narrow or closed, as it is here, HSE06's electronic permittivity can be far off.", "The remaining notes are on the crystal's structure and ground state.", "Without a U, the gap in r²SCAN of a compound with moments on an open d shell can be several times too narrow."]}, "run_times": {"this_property": ["HSE06 single point (34 atoms, 24 k-points, spin-polarised): 98 s on 16 vCPUs (AMD EPYC).", "HSE06 DFPT permittivity and Born charges with their ground state (34 atoms, 24 k-points, spin-polarised): 68 min on 32 vCPUs (AMD EPYC).", "Together these used 37 vCPU-hours."]}}